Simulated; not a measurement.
{"formula": "Hf2Co3Ni4", "space_group": "Fmmm", "property": "magnetic ground state among collinear orders", "method": {"name": "r²SCAN", "program": "dft", "known_error": "On metals of V to Ni other than oxides and halides in our tests, it told rightly whether a magnet has a net moment or is an antiferromagnet in 82 of 96, made strong magnets' net moments 14% too large on average, and gave moments to 13 of 22 that have no magnetic order. Its competing phases and elements may have used any of our builds. Put on one zero, their energies agreed within 0.13 meV per atom in nine of ten, but about one magnetic run in fifty ended in another state."}, "notes": ["The moments are spins alone, and a site's is that within a sphere whose radius is about 0.4 of its atom's shortest bond.", "A label such as Co1 counts that element's sites, in the structure's order.", "The values with spin–orbit coupling rest on a further run, with no atom moved and the spins started along c. All the others leave it out.", "r²SCAN puts the magnetic metals Cr, Fe and Co too low in energy beside many of their compounds, so one that has been made can seem unstable, most of all where that element is among its competing phases.", "Plain r²SCAN's moments in the antiferromagnetic metals that we tested were about right where the measured ones are large, but 1 to 2 μB too high where those are about 2 μB or less. Plain r²SCAN also gives moments, small or large, to many metals that have no magnetic order."], "caution": "Some of these results are doubtful; see the notes after them.", "values": {"magnetic_order": "antiferromagnetic", "kind_of_order_is_decided_in_this_method": false, "net_moment_μB_per_formula_unit": 0.0, "site_moments_μB": {"Hf": [0.12, -0.12], "Co1": [1.45, -1.45], "Co2": [1.66, -1.66], "Ni": [0.11, -0.11]}, "with_spin_orbit": {"sizes_of_spin_moments_μB": {"Co": {"from": 1.45, "to": 1.66}}}, "without_it_on_the_same_k_points": {"sizes_of_spin_moments_μB": {"Co": {"from": 1.45, "to": 1.66}}}, "list_of_orders": [{"order": "the ground state's order (spins opposed in none of the Co2–Co2 pairs at 2.28 Å, none of the Co1–Co2 pairs at 2.35 Å and all of the Co2–Co2 pairs at 6.06 Å)", "energy_meV_per_magnetic_atom": -1.8}, {"order": "parallel spins", "energy_meV_per_magnetic_atom": 0}, {"order": "spins opposed in none of the Co2–Co2 pairs at 2.28 Å, half of the Co1–Co2 pairs at 2.35 Å and all of the Co2–Co2 pairs at 6.06 Å", "energy_meV_per_magnetic_atom": 118}, {"order": "spins opposed in all of the Co2–Co2 pairs at 2.28 Å, half of the Co1–Co2 pairs at 2.35 Å and all of the Co2–Co2 pairs at 6.06 Å (1.3 μB on Co)", "energy_meV_per_magnetic_atom": 180}]}, "structure": {"cell": {"a": 4.565, "b": 8.2, "c": 12.111}, "sites": [["Hf", "8i", 0, 0, 0.3642], ["Co", "4a", 0, 0, 0], ["Co", "8e", 0.25, 0.25, 0], ["Ni", "16m", 0, 0.1638, 0.1731]], "relaxed_in": "r²SCAN", "starting_structure": "a calculated one from the Alexandria database"}, "ground_state": {"method": "r²SCAN", "program": "dft", "energy_above_hull_meV_per_atom": 27}, "notes_on_the_results": {"notes": ["By their coarse meshes of k-points, the list's energies can be several meV off.", "The magnetic order is undecided, since the lowest states are too close to rank with confidence. One of them has a net moment of 4.4 μB per formula unit, and the values are for another. Spins are parallel out to 4.69 Å, and opposed in all of the Co2–Co2 pairs at 6.06 Å and in none of the Co1–Co2 pairs at 6.06 Å. The spins form alternating (001) layers, 6.1 Å apart.", "This is the lowest state found from 11 collinear starts. The list's distances and energies, per Co, are from rougher runs with fewer k-points, on the structure relaxed from parallel spins. With the two compared states relaxed and with the full k-points, this state lies 1.4 meV per Co below parallel spins. The list leaves out further states, from +118 up."]}}